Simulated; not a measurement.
{"formula": "SrGa3.6Al0.4O7", "space_group": "C2/c", "property": "random alloy", "of": {"alloy": "Sr(Ga1-xAlx)4O7", "x": 0.1}, "method": {"name": "r²SCAN on a special quasirandom cell of 120 atoms, at 0 K and without the entropy of mixing; the gap is HSE06's without spin–orbit coupling, self-consistent on one k-point, plus what a dense mesh adds in the end members, and with degenerate band edges averaged", "program": "The DFT code, and icet 4.0 for the arrangement", "known_error": "In our tests on crystals other than halides to which it gave 4 to 6 eV, HSE06 missed 14 measured band gaps by 0.4 eV on average, nearly always too narrow, and 28 edges of absorption by as much, either way."}, "notes": ["In our tests two codes' mixing energies differed by up to 1.3 meV per atom, which here would be 0.04 eV in the interaction parameter.", "The cell holds only 4 Al atoms, so it is a rough stand-in for a random alloy, above all for the bowing.", "The distances are means over each shared site's 4 nearest atoms.", "Al is spread evenly over 2 kinds of site, though real atoms may prefer one."], "caution": "Some of these results are doubtful; see the notes after them.", "structure": {"cell": {"a": 13.445, "b": 9.197, "c": 5.695, "beta": 105.87}, "sites": [["Sr", "4e", 0, 0.1869, 0.25], [{"Ga": 0.9, "Al": 0.1}, "8f", 0.1196, 0.4396, 0.7599], [{"Ga": 0.9, "Al": 0.1}, "8f", 0.1684, 0.088, 0.7968], ["O", "4e", 0, 0.4661, 0.25], ["O", "8f", 0.1165, 0.0448, 0.0521], ["O", "8f", 0.121, 0.2578, 0.6489], ["O", "8f", 0.1889, 0.4382, 0.0948]], "relaxed_in": "r²SCAN", "starting_structure": "one between the relaxed SrGa4O7 and SrAl4O7, both begun in the structure of SrGa4O7, which is a measured one from the Crystallography Open Database"}, "values": {"band_gap_eV": 4.47, "band_gap_with_spin_orbit_eV": 4.47, "gap_type": null, "valence_top_at": "Γ", "conduction_bottom_at": "Γ", "bowing_at_this_x_eV": 0.12, "end_members_gaps_in_this_structure_eV": {"SrGa4O7": 4.36, "SrAl4O7": 5.55}, "mixing_energy_meV_per_atom": 1.1, "interaction_parameter_eV_per_shared_site": 0.036, "formation_energy_eV_per_atom": -2.403, "density_g_per_cm3": 4.52, "volume_Å3_per_atom": 14.11, "volume_above_vegards_law_percent": 0.0, "mean_nearest_neighbour_distances_Å": {"Ga–O": 1.84, "Al–O": 1.77}}, "ground_state": {"method": "r²SCAN", "program": "dft", "energy_above_hull_meV_per_atom": 9}, "notes_on_the_results": {"notes": ["The direct and indirect gaps are too close to tell which is the smaller.", "Among measured and predicted phases the hull is of SrGa2O4 (P2_1/c), SrGa12O19 (P6_3mc) and SrGa3Al9O19 (P6_3/mmc), and lies 8 meV per atom below the end members in this structure, from which the mixing energy is taken.", "The structure is the supercell's average, in SrGa4O7's symmetry, and the atoms lie up to 0.10 Å from its sites. A learned potential took the relaxation's first steps, and DFT finished it.", "The formation energy is relative to fcc Sr (ferromagnetic in r²SCAN, unlike the real metal; the moments lower that metal by about 8 meV per Sr atom), α-Ga, fcc Al and O₂ molecules."]}, "run_times": {"this_property": ["r²SCAN single point, 2 runs (24 atoms): 22 s (135 k-points) and 49 s (32 k-points, spin-polarised) on 4 vCPUs (AMD EPYC).", "r²SCAN relaxation (24 atoms, 32 k-points, 4 steps): 25 s on 4 vCPUs (Intel Xeon 6975P-C).", "r²SCAN single point with band energies, 2 runs (24 atoms, 32 k-points): 12 s (bands at 13 k-points) and 27 s (bands at 62 k-points) on 4 vCPUs (AMD EPYC).", "The learned potential PET-MAD, first guess at the structure, which DFT may not use (24 atoms): 15 s on 4 vCPUs (AMD EPYC).", "r²SCAN single point, 3 runs (24 atoms): from 13 s (40 k-points) to 23 s (32 k-points, spin-polarised) on 4 vCPUs (AMD EPYC), summing to 54 s.", "r²SCAN single point (24 atoms, 135 k-points): 14 s on 16 vCPUs (AMD EPYC).", "r²SCAN relaxation, 2 runs (5 steps): 10 s (24 atoms, 32 k-points) and 1.8 min (120 atoms, 2×2×2 k-mesh) on 16 vCPUs (AMD EPYC).", "r²SCAN single point with band energies, 2 runs: 11 s (24 atoms, 32 k-points, bands at 78 k-points) and 33 s (120 atoms, 1 k-point, bands at 3 k-points) on 16 vCPUs (AMD EPYC).", "r²SCAN single point with band energies, 3 runs (24 atoms): from 8 s (5 k-points, bands at 2 k-points) to 11 s (32 k-points, bands at 5 k-points) on 4 vCPUs (AMD EPYC), summing to 28 s.", "The learned potential PET-MAD, relaxations of the shaken end members, with the choice of their supercell (120 atoms): 85 s on 4 vCPUs (AMD EPYC).", "HSE06 single point with band energies, 4 runs (24 atoms, bands at 2 k-points): from 18 s (24 k-points) to 29 s (5 k-points) on 16 vCPUs (AMD EPYC), summing to 85 s.", "icet and the learned potential PET-MAD, search for a special quasirandom structure, and its relaxation to start DFT from (120 atoms): 72 s on 4 vCPUs (AMD EPYC).", "r²SCAN+SOC single point with band energies, 2 runs (24 atoms, 5 k-points, bands at 2 k-points): 16 to 21 s each on 4 vCPUs (AMD EPYC).", "HSE06 single point with unfolded bands (120 atoms, 1 k-point, bands at 2 k-points): 37 min on 16 vCPUs (AMD EPYC).", "Together these used 12 vCPU-hours.", "Its runs, timed or not, include those on its pure end members."]}}